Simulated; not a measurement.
{"material": "amorphous Si₇₀Ca₂₄Ba₆ oxynitride with 68% N", "nominal_atomic_percent": {"Ba": 2.64, "Ca": 10.58, "N": 38.03, "O": 17.89, "Si": 30.86}, "how_its_cells_were_made": "The learned potential PET-MAD-S 1.6 cooled 6 melts of about 100 atoms (starting temperature 3600 to 4100 K) at 80 to 90 K/ps, with its pressure corrected to DFT's, to 45% of their starting temperature, and then to 300 K in a few ps. VASP, in r²SCAN+rVV10 without spin, then relaxed each glass's atoms and volume at 0 K. Springs kept the hot anions from pairing. So fast a quench leaves more disorder than a real glass has, and the composition may really crystallise or unmix.", "cell": "Number 4 of 6. One cell's values scatter about the glass's.", "atoms_in_the_cell": {"Ba": 3, "Ca": 11, "N": 38, "O": 17, "Si": 30}, "structure": {"method": "A learned potential's quench, last relaxed in r²SCAN+rVV10 by our DFT code.", "cubic_cell_side_angstrom": 10.877, "positions_angstrom": {"Ba": [[8.42, 3.98, 1.82], [8.03, 8.31, 3.87], [2.79, 9.24, 9.59]], "Ca": [[0.78, 9.23, 4.22], [8.18, 3.26, 6.47], [10.08, 6.53, 9.92], [6.34, 1.2, 10.03], [4.69, 6.3, 7.43], [9.64, 1.15, 4.99], [0.77, 3.48, 10.56], [3.13, 0.3, 6.63], [1.42, 3.57, 2.55], [7.7, 6.31, 7.05], [4.19, 10.16, 2.22]], "N": [[1.81, 6.33, 2.62], [10.49, 4.78, 3.6], [6.75, 7.38, 0.89], [5.17, 1.8, 8.0], [1.8, 1.32, 10.14], [6.42, 2.38, 5.41], [0.82, 6.31, 5.45], [10.65, 3.53, 6.18], [2.8, 10.3, 4.23], [3.65, 2.0, 4.57], [0.81, 4.88, 8.71], [7.18, 9.59, 9.84], [2.29, 1.15, 1.94], [7.18, 8.89, 6.84], [3.89, 4.39, 9.03], [10.46, 2.07, 1.23], [1.07, 8.02, 0.37], [8.05, 5.45, 10.3], [8.36, 2.74, 10.1], [5.84, 6.51, 5.38], [0.68, 1.31, 3.78], [3.14, 7.19, 5.14], [0.97, 10.82, 7.91], [7.78, 1.16, 1.13], [5.38, 0.17, 5.81], [9.85, 0.34, 10.03], [6.27, 7.1, 8.94], [5.33, 5.35, 0.5], [9.84, 9.89, 5.87], [0.12, 5.44, 0.97], [2.64, 5.8, 10.64], [4.8, 9.11, 7.66], [7.89, 0.72, 7.17], [9.51, 9.13, 8.27], [10.25, 7.7, 2.65], [2.56, 6.8, 7.94], [6.6, 4.2, 8.14], [2.25, 4.39, 4.6]], "O": [[4.21, 4.02, 6.56], [9.4, 8.74, 0.19], [4.77, 9.07, 0.25], [0.11, 10.18, 1.92], [5.32, 8.89, 4.67], [4.67, 7.17, 2.85], [6.65, 9.75, 1.89], [8.2, 0.03, 3.67], [5.75, 0.92, 3.06], [7.78, 4.89, 5.11], [4.95, 4.34, 4.09], [10.78, 2.42, 8.64], [6.72, 5.66, 2.93], [1.21, 8.66, 6.6], [3.17, 3.34, 0.64], [9.19, 4.54, 8.12], [4.42, 0.94, 0.29]], "Si": [[5.33, 1.39, 4.58], [4.7, 7.4, 4.52], [10.72, 3.84, 7.83], [2.36, 5.46, 8.92], [7.23, 0.35, 2.44], [6.35, 8.98, 0.44], [5.02, 3.48, 7.97], [0.01, 9.65, 7.22], [7.94, 4.1, 9.27], [3.75, 3.67, 5.01], [10.83, 6.09, 2.59], [2.98, 1.59, 0.41], [9.01, 9.74, 9.81], [0.38, 4.64, 5.11], [10.68, 8.67, 1.29], [0.5, 0.92, 2.09], [0.46, 0.93, 9.18], [3.9, 4.64, 10.75], [5.62, 9.46, 6.2], [6.3, 8.71, 8.47], [6.33, 5.18, 4.5], [1.56, 6.49, 0.88], [6.63, 6.3, 10.39], [2.38, 0.94, 3.76], [2.16, 6.09, 4.25], [8.5, 10.02, 6.98], [5.72, 6.39, 1.84], [6.3, 1.29, 6.79], [1.91, 7.19, 6.47], [9.13, 1.56, 0.19]]}}, "density": {"method": "The volume that VASP's r²SCAN+rVV10 gave after the learned potential's quench.", "known_error": "It was 4% from the measured density (root mean square) in 45 oxide glasses and dense films.", "g_per_cm3": 3.23}, "thermal_conductivity": {"method": "Calculated by the harmonic theory of Allen and Feldman, in r²SCAN+rVV10 without spin, by our plane-wave PAW DFT code. That relaxed the cell's atoms again at its volume, to 0.003 eV/Å, and found its force constants by perturbation theory, at 500 eV and Γ. They were interpolated to 4×4×4 wavevectors, with the long-ranged forces of the Born charges. A mode's diffusivity sums its couplings to the others by the heat flux, and we gave that sum's delta function a Gaussian's standard deviation of 1.5 meV, which is four spacings of the lower half of the modes. The modes have Bose–Einstein statistics, and the structure is frozen at every temperature. Anharmonicity, the long free paths of sound waves, any electrons' heat and a film's interfaces are left out.", "known_error": "It usually reads low, and it failed its check on films. For about 55 bulk oxide glasses at room temperature, it gave a median 0.8 of the measured value, and 0.65 to 1.1 for eight in ten. About a quarter of those were measured as diffusivities, which we multiplied by our own heat capacities. For 19 oxide and nitride films the median was 0.8 too, but that range was 0.5 to 1.6, and it predicted the changes between one laboratory's films no better than assuming none. In–Zn and In–Ga–Zn oxides read 0.45 to 0.75, and no oxide of Hf or Zr could be checked. Other temperatures are nearly unchecked, and the cold values can be much lower still, as Si₃N₄'s was at 100 K.", "at_300_k_w_per_m_k": 0.958, "along_x_y_and_z_at_300_k_w_per_m_k": [0.889, 0.926, 1.06], "by_temperature_w_per_m_k": {"100 K": 0.417, "150 K": 0.622, "200 K": 0.771, "250 K": 0.878, "300 K": 0.958, "400 K": 1.06, "500 K": 1.13, "600 K": 1.17}}, "dielectric_response": {"method": "Perturbation theory in r²SCAN+rVV10 by our DFT code, on a shifted 2×2×2 mesh, with the ions' part from the harmonic modes at Γ. One soft mode can dominate that part in a cell.", "known_error": "These weren't themselves checked against measurements. In 356 oxide cells both constants were a median 2% above those of a method in VASP, whose static constant erred by about 25% against measured oxides. That one was 1.6 to 1.8 times too high for five of nine films with much La or Zr, and only 0.4 to 0.6 of the four highest measured constants, those of Nb₂O₅, SrTa₂O₆, LaLuO₃ and a bismuth borate.", "electronic_dielectric_constant": 3.72, "static_dielectric_constant": 10.8, "mean_born_charges_e": {"Ba": 2.74, "Ca": 2.35, "N": -2.41, "O": -2.1, "Si": 3.1}}, "run_times": ["r²SCAN+rVV10 relaxation, perturbation theory with a field and Allen–Feldman sums in our DFT code (99 atoms): 472 s on 16 vCPUs (AMD EPYC)."]}